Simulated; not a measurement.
{"molecule": "Li(O2CH)", "what": "The cross section and rate for the ionisation of (formato)lithium by electrons, with its polarisability, in the gas", "formula": "CHLiO2", "ligands": {"O2CH": "formato"}, "about": "Each species is calculated as one molecule in vacuum, in its lowest form found. Molecules are chosen to fill series, and some have never been made.", "series": ["The ions of M(O2CH), in the gas", "The ions of LiX, in the gas"], "method": {"structure": "The lowest form found of the neutral, a singlet, from starts that the learned potential OrbMol-v2 proposed. It was relaxed in ωB97X-D3(BJ), in PySCF.", "cross_section": "The binary-encounter-Bethe (BEB) model of Kim and Rudd (Phys. Rev. A 50, 3954), a formula with no fitted constant, on the binding and kinetic energies of Hartree–Fock orbitals from PySCF 2.15.1. Those are in def2-TZVP. The level with the largest share (100%) of the orbital that ωB97X-D3(BJ)'s ion lacks is moved to ωB97M-V's vertical ionisation energy, as is any that lies above that, and the others keep Hartree–Fock's energies, which are often too deep. The rates depend strongly on those levels, so they're rougher than the peak. It's the total over all the ions that a collision gives, but leaves out excitation followed by autoionisation. Orbitals of like energies are listed together.", "on_G₀W₀'s_levels": "The same sum, on ωB97X-D3(BJ)'s orbitals in that basis, with their binding energies from PySCF's G₀W₀ (density-fitted, by analytic continuation), and with no level moved. Each estimates a band of the photoelectron spectrum, without spin–orbit coupling, though beyond about 20 eV a real band often breaks up into satellites. Levels that DFT puts deeper than 40 eV only keep DFT's energies, and are marked so. A level's make-up is Löwdin's, in the free atoms' orbitals.", "dipole_and_polarisability": "ωB97M-V without its VV10 term, in PySCF, with all electrons in x2c-TZVPPall and diffuse functions. The polarisability is the electronic part alone, from the dipole in small static fields."}, "checks_against_measurements": ["On 13 measured peak cross sections of main-group molecules (etchants, CO2 and halides of Si, Ga, Ge and Sn), BEB on Hartree–Fock's levels is off by a mean of 1.54 Å² (20.6%), and it misses the limits that were set beforehand (20% in values, 50% in their differences, and 85% of those with the right sign). Its mean signed error is -9.8%, and its largest is 3.71 Å². Its differences between related molecules are 38% off, and 10 of the 11 that are clearly not zero have the right sign. On those 13, BEB on G₀W₀'s levels is off by 22.7%, and misses the limits too. On 7 more (alcohols, oxides of nitrogen and C2H2), which are too few to judge, the two are off by 12.5% and 20.6%, or 16.1% and 19.5% with a rough value for SiMe4.", "The rates, and the cross sections away from the peak, aren't checked.", "On 240 measured photoelectron bands up to 20 eV, of 50 small closed-shell molecules with no metal (matched in order), G₀W₀ is off by a mean of 0.24 eV (1.6%) and at most 1.0 eV, which passes the limit of 3% that was set beforehand. On 58 measured first bands of closed shells, many with heavy atoms, G₀W₀ is off by a mean of 0.15 eV (1.3%) and at most 0.5 eV, which passes the limit of 3% that was set beforehand. Radicals' aren't checked.", "On 16 measured polarisabilities (of hydrides, halides, three metallocenes and OsO4), ωB97M-V is off by a mean of 0.31 Å³ (3.6%), which passes the limit of 6% that was set beforehand, as do its trends. It had no case like this one, so this counts as unchecked."], "doubts": ["Some of these results are doubtful; see the notes after them."], "vertical_ionisation_energy_eV": {"ωB97M-V": 10.5, "PBE0-D3(BJ)": 10.41, "r²SCAN-D4": 10.23, "B2GP-PLYP-D3(BJ)": 10.65, "CCSD(T)": 10.54}, "Hartree–Fock_orbitals_[binding_eV,kinetic_eV,electrons]": [[11.4, 60.4, 2, "moved to the ionisation energy"], [12.1, 55.6, 2], [12.1, 65.3, 2], [15.6, 45.6, 2], [16.9, 61.7, 2], [18.1, 55.5, 2], [21.5, 48.7, 2], [35.0, 76.9, 2], [38.1, 68.1, 2], [66.6, 97.9, 2], [308.7, 436.2, 2], [558.2, 794.4, 4]], "BEB_cross_section_Å²": {"12 eV": 0.118, "15 eV": 0.685, "20 eV": 1.8, "30 eV": 3.68, "50 eV": 5.44, "70 eV": 6.02, "100 eV": 6.13, "200 eV": 5.21, "500 eV": 3.23, "1000 eV": 2.01}, "its_peak": {"eV": 90, "Å²": 6.15}, "BEB_rate_coefficient_for_Maxwellian_electrons_m³_per_s": {"kT = 2 eV": {"value": 1e-16, "with_the_methods'_highest_and_lowest_ionisation_energies": [9.4e-17, 1.1e-16]}, "kT = 3 eV": {"value": 9.1e-16, "with_the_methods'_highest_and_lowest_ionisation_energies": [8.8e-16, 9.7e-16]}, "kT = 5 eV": {"value": 6.5e-15, "with_the_methods'_highest_and_lowest_ionisation_energies": [6.4e-15, 6.8e-15]}, "kT = 10 eV": {"value": 3.7e-14, "with_the_methods'_highest_and_lowest_ionisation_energies": [3.6e-14, 3.8e-14]}}, "on_G₀W₀'s_levels": {"G₀W₀_levels_[binding_eV,kinetic_eV,electrons,make-up]": [[10.6, 64.8, 4, "98% O 2p"], [11.0, 57.1, 2, "75% O 2p"], [14.5, 45.4, 2, "60% O 2p, 38% C 2p"], [15.2, 63.0, 2, "76% O 2p"], [16.1, 58.9, 2, "58% O 2p"], [19.3, 47.1, 2, "26% C 2p, 21% O 2p"], [29.6, 78.2, 2, "68% O 2s, 28% C 2p"], [32.5, 68.5, 2, "55% O 2s, 25% C 2s"], [57.6, 97.8, 2, "99% Li 1s", "DFT's"], [282.2, 435.5, 2, "99% C 1s", "DFT's"], [521.7, 793.8, 4, "100% O 1s", "DFT's"]], "BEB_cross_section_Å²": {"12 eV": 0.272, "15 eV": 0.958, "20 eV": 2.36, "30 eV": 4.45, "50 eV": 6.36, "70 eV": 6.95, "100 eV": 7.0, "200 eV": 5.87, "500 eV": 3.62, "1000 eV": 2.24}, "its_peak": {"eV": 86, "Å²": 7.04}, "BEB_rate_coefficient_for_Maxwellian_electrons_m³_per_s": {"kT = 2 eV": 1.5e-16, "kT = 3 eV": 1.3e-15, "kT = 5 eV": 8.6e-15, "kT = 10 eV": 4.5e-14}, "agreement": "Its first level, at 10.59 eV, is 1% above ωB97M-V's vertical ionisation energy. Its peak is 15% above that on Hartree–Fock's levels, and its rate at kT = 3 eV is 40% above theirs."}, "in_ωB97M-V": {"dipole_moment_D": 3.88, "mean_polarisability_Å³": 3.95}, "atoms_in_ωB97X-D3(BJ)_Å": "Li 0.000 0.000 0.000; O -1.423 0.804 -0.887; C -1.633 1.289 0.259; O -0.906 1.031 1.257; H -2.493 1.969 0.395", "notes_on_the_results": {"doubts": ["In r²SCAN-D4, Li(O2CH)⁺ at the neutral's structure slid away from the electronic state that it started in."]}, "run_times": ["ωB97X-D3(BJ) relaxations of a neutral species, with its vibrations, and its single points in four functionals and with spin–orbit coupling, and its ions at that structure, its Hartree–Fock orbitals and its dipole in small fields, in PySCF (5 atoms): 100 s on 4 vCPUs (AMD EPYC).", "ωB97X-D3(BJ) single points of a neutral and its cation, with the neutral's Hartree–Fock orbitals and G0W0 levels, in PySCF (5 atoms): 13 s on 4 vCPUs (AMD EPYC)."]}